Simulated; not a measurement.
{"material": "Pbcn Mo₂C(010) on Fd-3m YIr₂(111)", "family": "joints between two conductors", "design": {"substrate": "YIr2", "film": "Mo2C", "fit": 1}, "method": "One abrupt interface between two stoichiometric slabs in vacuum, at 0 K, with the film strained to the substrate. Indices are on the axes of each space group's standard setting. Each crystal was relaxed beforehand in r²SCAN+rVV10 in VASP. The learned potential PET-MAD ranked its faces and endings, and with D3 chose the arrangement, and but for magnetic metals and some other magnets set the film's thinning and inner displacements and each slab's far face, which DFT holds as they are. r²SCAN+rVV10 in our DFT code (PAW, 480 eV, dipole correction) relaxed up to 6 Å on each side of the interface, and the same atoms of each slab alone, for up to three pairs of endings. The values are those of the pair with the highest work of separation less the cost of its two cuts, which is the potential's less what the bare slabs gain in DFT.", "check_against_measurements": {"summary": "The works were compared with published values for 30 pairs. The 6 pairs of solid elements, whose values rest on estimated surface energies, were 0.27 J/m² off (root mean square), but the 24 of a metal on a carbide, nitride or boride, mostly measured as liquid drops and then raised by 28% (the median by which the solid metals' calculated surface energies exceed their liquids' measured surface tensions), were 1.3 J/m² too high on average, and their differences hardly beat predicting none (1.15 against 1.26 J/m²). The work functions of 41 faces, nearly all of elements, were 0.31 eV off, and 0.11 eV too low on average. Works between other compounds, and the distance, are unchecked. About a fifth of the library was added after this comparison: most of its magnets, ordered alloys and semimetals, every crystal of over 24 atoms, and those with Pr, Nd or a noble gas.", "properties": {"work of separation": {"bar": "missed, with an error in a change of 1.18 J/m², against a bar of 0.45 and 1.44 for predicting no change", "least_change_taken_as_resolved": "1.45 J/m²"}, "contact potential": {"bar": "missed, with an error in a change of 0.41 eV, against a bar of 0.30 and 0.82 for predicting no change", "least_change_taken_as_resolved": "0.45 eV"}}}, "warnings": ["Nothing tests how far the two crystals would react in time, or whether this interface could be grown. Other faces, endings or oxygen contents can give very different values."], "caution": "Some of these results are doubtful; see the notes after them.", "substrate": {"formula": "YIr2", "space_group": "Fd-3m", "lattice_lengths_A": [7.514, 7.514, 7.514], "face": "(111)", "cells_in_the_ending": 1, "outer_planes_before_relaxing": "Ir, Y at 0.5 Å, Ir₃ at 2.2 Å", "on_the_relaxed_bare_face": "each element's outermost atom lies at a depth of 0.0 Å for Ir and 0.3 Å for Y", "bare_work_function_eV": 4.01}, "film": {"formula": "Mo2C", "space_group": "Pbcn", "lattice_lengths_A": [4.721, 6.046, 5.207], "face": "(010)", "cells_in_the_ending": 1, "outer_planes_before_relaxing": "Mo₂C, Mo₂C at 1.5 Å", "on_the_relaxed_bare_face": "each element's outermost atom lies at a depth of 0.0 Å for C and 0.3 Å for Mo", "note": "The lattice lengths are the unstrained crystal's, and the bare levels the strained film's.", "bare_work_function_eV": 4.22}, "fit": "2 cells of Mo₂C(010) on 2 of YIr₂(111), with [001] along [10-1], in 48.9 Å² and 84 atoms; the film is strained by +2.0% and −2.5% in the plane and +0.5% along its normal", "values": {"work_of_separation_J_per_m2": 4.12, "shortest_distance_across_A": 2.07, "contact_potential_eV": 0.21}, "standard_errors": {}, "definitions": {"work_of_separation_J_per_m2": "The energy to part the interface into two relaxed slabs, with the film still strained.", "shortest_distance_across_A": "The shortest distance between an atom of the substrate and one of the film.", "contact_potential_eV": "The film's work function less the substrate's, on the bare faces that join."}, "search": ["the learned potential PET-MAD, with D3's dispersion, relaxed 48 placings of 6 pairs of endings, and has a work of separation of 4.25 J/m² for this one", "YIr₂ ends, before relaxing and in one cell of its face, in Ir, Y at 0.5 Å, Ir₃ at 2.2 Å", "Mo₂C ends, before relaxing and in one cell of its face, in Mo₂C, Mo₂C at 1.5 Å"], "other_endings": ["in the same DFT with Mo₂C ending in another arrangement of the same planes, which ranks 0.15 J/m² behind: contact potential +0.47 eV and work of separation 3.99 J/m², with a bare work function of 4.48 eV for Mo₂C and C–Ir nearest across (its joined cell's furthest atom, of Ir, moved 1.43 Å; less sure, for a rearranged joined cell and a rearranged bare slab)", "in the same DFT with YIr₂ ending in Y, Ir at 0.5 Å, Y at 1.1 Å, Ir₃ at 2.7 Å and Mo₂C ending in another arrangement of the same planes, which ranks 0.29 J/m² behind: contact potential +0.63 eV and work of separation 4.00 J/m², with a bare work function of 3.85 eV for YIr₂, a bare work function of 4.48 eV for Mo₂C and C–Ir nearest across (its joined cell's furthest atom, of Y, moved 0.49 Å)"], "bonding": "shortest distance across 2.07 Å (C–Ir, the film's atom first); contacts within 1.17 times their covalent radii and 0.7 Å of both atoms' shortest: C–Ir 4.1 per nm² at 2.07–2.20 Å, C–Y 4.1 per nm² at 2.44 Å, Mo–Ir 6.1 per nm² at 2.57–2.67 Å, Mo–Y 4.1 per nm² at 2.88–3.13 Å", "structure": {"cell_A": [[5.313, 0.0, 0.0], [0.0, 9.202, 0.0], [0.0, 0.0, 38.4]], "symbols": "Y Ir Ir Ir Y Ir Y Ir Ir Ir Y Ir Y Ir Ir Ir Y Ir Y Ir Ir Ir Y Ir Y Ir Ir Ir Y Ir Y Ir Ir Ir Y Ir C Mo Mo Mo Mo C C Mo Mo Mo Mo C C Mo Mo Mo Mo C C Mo Mo Mo Mo C C Mo Mo Mo Mo C C Mo Mo Mo Mo C C Mo Mo Mo Mo C C Mo Mo Mo Mo C", "substrate_atoms": 36, "positions_from_the_learned_potential_A": [[0.01, 3.06, 7.0], [4.02, 0.75, 8.41], [1.31, 0.74, 8.41], [2.66, 3.1, 8.41], [0.0, 3.07, 10.14], [2.66, 1.53, 10.53], [0.0, 9.2, 11.12], [1.33, 2.3, 12.73], [3.98, 2.3, 12.73], [2.66, 0.0, 12.73], [5.31, 0.03, 14.41], [5.31, 3.04, 15.02], [2.7, 1.59, 15.55], [4.01, 3.82, 17.34], [1.41, 3.77, 17.12], [5.29, 1.45, 17.51], [2.59, 1.32, 18.78], [5.14, 8.43, 19.31], [2.66, 7.67, 7.0], [1.36, 5.35, 8.41], [3.96, 5.35, 8.41], [0.01, 7.7, 8.41], [2.66, 7.67, 10.14], [0.0, 6.13, 10.53], [2.66, 4.6, 11.12], [3.98, 6.9, 12.73], [1.33, 6.9, 12.73], [0.0, 4.6, 12.73], [2.67, 4.54, 14.22], [2.66, 7.79, 14.82], [0.04, 6.08, 15.57], [1.29, 8.42, 16.95], [3.93, 8.35, 17.05], [2.73, 5.92, 16.58], [2.2, 6.55, 19.02], [0.22, 3.59, 19.42], [4.08, 2.62, 31.4], [0.35, 3.84, 31.08], [2.51, 1.4, 31.08], [5.0, 1.39, 29.85], [3.17, 3.85, 29.85], [1.43, 2.62, 29.88], [4.08, 0.32, 28.27], [2.31, 1.5, 28.27], [0.54, 3.74, 28.27], [3.17, 3.75, 26.8], [4.99, 1.5, 26.8], [1.42, 0.32, 26.79], [4.08, 2.62, 25.27], [0.51, 3.81, 25.23], [2.33, 1.44, 25.24], [5.02, 1.44, 23.8], [3.17, 3.79, 23.79], [1.43, 2.62, 23.74], [4.12, 0.41, 22.29], [2.32, 1.58, 22.13], [0.47, 3.75, 22.24], [3.07, 3.75, 20.76], [5.15, 1.46, 20.76], [1.45, 0.1, 20.57], [4.08, 7.22, 31.4], [0.35, 8.44, 31.08], [2.51, 6.0, 31.08], [5.0, 5.99, 29.85], [3.17, 8.46, 29.85], [1.43, 7.22, 29.88], [4.08, 4.92, 28.27], [2.31, 6.1, 28.27], [0.54, 8.34, 28.27], [3.17, 8.35, 26.8], [4.99, 6.1, 26.8], [1.42, 4.92, 26.79], [4.08, 7.21, 25.26], [0.51, 8.4, 25.23], [2.33, 6.04, 25.23], [4.97, 6.04, 23.76], [3.14, 8.42, 23.83], [1.41, 7.22, 23.77], [4.0, 4.89, 22.21], [2.24, 6.05, 22.22], [0.56, 8.34, 22.2], [3.2, 8.36, 21.08], [4.96, 6.11, 20.88], [1.32, 4.85, 20.6]], "relaxed_positions_A": [[0.01, 3.06, 7.0], [4.02, 0.75, 8.41], [1.31, 0.74, 8.41], [2.66, 3.1, 8.41], [0.0, 3.07, 10.14], [2.66, 1.53, 10.53], [0.0, 9.2, 11.12], [1.33, 2.3, 12.73], [3.98, 2.3, 12.73], [2.66, 0.0, 12.73], [5.31, 0.02, 14.42], [5.32, 3.05, 14.97], [2.69, 1.58, 15.53], [4.0, 3.82, 17.21], [1.39, 3.78, 17.08], [5.28, 1.47, 17.51], [2.59, 1.4, 18.79], [5.19, 8.57, 19.28], [2.66, 7.67, 7.0], [1.36, 5.35, 8.41], [3.96, 5.35, 8.41], [0.01, 7.7, 8.41], [2.66, 7.67, 10.14], [0.0, 6.13, 10.53], [2.66, 4.6, 11.12], [3.98, 6.9, 12.73], [1.33, 6.9, 12.73], [0.0, 4.6, 12.73], [2.67, 4.57, 14.24], [2.67, 7.72, 14.81], [0.02, 6.1, 15.63], [1.29, 8.45, 16.94], [3.88, 8.41, 17.05], [2.7, 5.95, 16.64], [2.08, 6.62, 19.08], [0.2, 3.63, 19.37], [4.07, 2.65, 31.43], [0.34, 3.87, 31.11], [2.5, 1.43, 31.11], [4.99, 1.41, 29.88], [3.16, 3.88, 29.88], [1.42, 2.65, 29.9], [4.07, 0.35, 28.29], [2.3, 1.53, 28.3], [0.53, 3.77, 28.3], [3.16, 3.77, 26.83], [4.98, 1.52, 26.83], [1.41, 0.35, 26.82], [4.07, 2.64, 25.27], [0.51, 3.82, 25.27], [2.3, 1.47, 25.27], [5.0, 1.46, 23.83], [3.14, 3.82, 23.8], [1.42, 2.63, 23.75], [4.11, 0.43, 22.28], [2.3, 1.59, 22.12], [0.45, 3.77, 22.24], [3.04, 3.76, 20.83], [5.15, 1.53, 20.79], [1.48, 0.14, 20.57], [4.07, 7.25, 31.43], [0.34, 8.47, 31.11], [2.5, 6.03, 31.11], [4.99, 6.01, 29.88], [3.16, 8.48, 29.88], [1.42, 7.25, 29.9], [4.07, 4.95, 28.29], [2.3, 6.13, 28.3], [0.53, 8.37, 28.3], [3.16, 8.38, 26.83], [4.98, 6.13, 26.83], [1.41, 4.95, 26.82], [4.06, 7.25, 25.27], [0.51, 8.42, 25.26], [2.31, 6.07, 25.27], [4.96, 6.04, 23.82], [3.15, 8.46, 23.84], [1.4, 7.25, 23.78], [4.0, 4.93, 22.24], [2.21, 6.07, 22.25], [0.56, 8.36, 22.19], [3.23, 8.35, 21.07], [4.92, 6.15, 20.93], [1.29, 4.89, 20.61]], "largest_force_eV_per_A": 0.071}, "notes_on_the_results": {"warnings": ["The joined cell has rearranged, moving an atom of Y in YIr₂ by 3.3 Å, and another search could end elsewhere.", "Alone, the slab of YIr₂ has rearranged, moving an atom of Ir by 2.6 Å. Its bare levels are that slab's, and the work is measured against it."]}, "run_times": ["structure search with the learned potential PET-MAD and D3 (84 atoms): 274 s on 16 vCPUs (AMD EPYC).", "r²SCAN+rVV10 relaxation of a slab in our DFT code, 6 runs (36 to 84 atoms): 68 to 342 s each on 16 vCPUs (Intel Xeon).", "r²SCAN+rVV10 single point of a slab in our DFT code, 6 runs (36 to 84 atoms): 30 to 270 s each on 16 vCPUs (Intel Xeon).", "r²SCAN+rVV10 relaxation of a slab in our DFT code (36 atoms): 205 s on 16 vCPUs (Intel Xeon).", "r²SCAN+rVV10 single point of a slab in our DFT code (36 atoms): 136 s on 16 vCPUs (Intel Xeon)."]}